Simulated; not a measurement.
{"formula": "BaC8", "space_group": "P6/mmm", "property": "optical response and colour of a metal", "method": {"name": "r²SCAN", "program": "dft", "known_error": "In our tests on 21 metals, its reflectance near 633 nm missed the measured one by 4 percentage points in the median, but by 19 to 28 in copper, TiN and AuAl₂, and in an earlier test by 38 in VN."}, "notes": ["The spectrum is that of independent particles, without local fields or spin–orbit coupling. The free electrons' damping isn't calculated, but taken as 0.1 eV. The transitions between bands are smeared by 0.1 eV, and their lifetimes, which would smooth peaks and dips, are left out.", "The lowest plasmon is taken as the first energy at which ε₁ rises through zero with an ε₂ under 2, or under 5 if that zero is sharp. The strongest peak of energy loss can lie far higher."], "caution": "The crystal's structure or ground state is in some doubt; see the notes after the results.", "structure": {"cell": {"a": 4.97, "c": 5.267}, "sites": [["Ba", "1a", 0, 0, 0], ["C", "2d", "1/3", "2/3", 0.5], ["C", "6m", 0.1669, 0.3338, 0.5]], "relaxed_in": "r²SCAN", "starting_structure": "a calculated one, made by putting other elements into a structure from the Materials Project or the Crystallography Open Database and relaxing it with the learned potential PET-OMat"}, "values": {"unscreened_plasma_energy_of_free_electrons_eV": 4.71, "least_unscreened_plasma_energy_over_polarisations_eV": 1.61, "polarisation_of_plasmon_and_onset": "across c", "lowest_plasmon_eV": 3.24, "interband_onset_eV": null, "width_of_clear_window_above_plasmon_eV": 0.39, "reflectance_percent": {"450 nm": 44, "550 nm": 58, "633 nm": 62, "650 nm": 63}, "permittivity_at_633_nm": {"ε1": -4.6, "ε2": 2.7}, "interband_ε2": {"0.5 eV": 55, "0.75 eV": 12, "1 eV": 7.1, "1.25 eV": 4.0, "1.5 eV": 5.4, "2 eV": 2.5, "3 eV": 1.4, "5 eV": 2.0}, "plasmonic_quality_−ε1/ε2_at_633_nm": 1.7, "colour_CIELAB": {"L*": 81, "a*": -2, "b*": 13, "C*": 13}, "sunlight_absorbed_by_an_opaque_piece_percent": 38, "daylight_through_a_10_nm_film_percent": 68, "width_of_hyperbolic_range_eV": 0.38, "absorption_of_a_small_sphere_in_water_um2_per_um3": {"400 to 700 nm": 59, "700 to 1350 nm": 6.2}, "mean_interband_ε2_from_800_to_2500_nm": 12}, "ground_state": {"method": "r²SCAN", "program": "dft", "energy_above_hull_meV_per_atom": 8, "magnetic_order": "none"}, "notes_on_the_results": {"notes": ["A reflectance is a flat surface's at normal incidence, and the colour is that of its mirror reflection in daylight. They and ε are means over polarisations. The film is free-standing, and the sunlight is AM1.5G. The sphere is far smaller than the wavelength, and a value for a range is a mean over photon energy.", "The crystal is so anisotropic that the film is calculated from the whole tensor of ε, and not from its mean. The film's value is the daylight that passes through flat grains which are much wider than the wavelength, averaged over all their orientations, for unpolarised light that falls face on. A single crystal 10 nm thick would pass 62 to 73%, depending on its orientation. A film whose grains are far smaller than its thickness would pass 68%, by Bruggeman's effective medium. We haven't tested either model of the grains against a measured film, and grains of a size between them can give a value outside both.", "The free electrons' plasma energy is 4.71 eV (5.6 across c and 1.6 along c). The plasmon is given for light polarised across c, where the crystal conducts best. With the transitions between bands, the lowest plasmon lies at 3.24 eV, where that polarisation's ε₁ rises through zero and ε₂, with the free electrons' part, is 0.84. By axis, the lowest plasmons are: 3.24 eV across c and none under 8 eV (a zero at 0.76 eV is too damped) along c.", "Up to 8 eV, the mean ε₂ of the transitions between bands has a local peak of 4.2 at 4.1 eV. For light polarised across c, the ε₂ of the transitions between bands is already over 1 at 0.3 eV, the lowest energy that is looked at, so no onset is given. But it falls under 1 higher up. Counting only energies below 5 eV, it stays there longest from 2.90 eV, and that stretch ends at 3.63 eV. It stays under 1 from the plasmon up to 3.63 eV, which is a clear window of 0.39 eV.", "At 633 nm, by axis, ε is −7.9 + 2.3i across c and 2.2 + 3.5i along c. Depending on the polarisation, it reflects 84% across c and 18% along c, a contrast of 66 points.", "Between 0.5 and 5 eV, a small sphere of it in water absorbs with its most prominent peak at 2.51 eV, where its cross-section for each volume is 138 μm² per μm³ and ε is −3.4 + 1.4i for the polarisation that absorbs most. The sphere's plasmon needs ε₁ near −3.5 and a small ε₂.", "From 2.64 eV to 3.02 eV the crystal is hyperbolic: ε₁ is negative for one polarisation and positive for another, and in both larger in size than ε₂. The loss matters least at 2.96 eV, where ε is −1.3 + 1.0i across c and 2.9 + 2.3i along c. Its lower end is set by the positive ε₁, and just beyond it ε is 2.4 + 2.4i along c. Its upper end is set by the negative ε₁, and just beyond it ε is −0.93 + 0.97i across c.", "The remaining notes are on the crystal's structure and ground state.", "The crystal lies 8 meV per atom above another structure of this formula, one from OQMD in space group Fddd."]}, "run_times": {"this_property": ["r²SCAN single point with independent-particle optics (9 atoms, 648 k-points, 65 bands, k·p interpolation between the k-points): 32 s on 4 vCPUs (AMD EPYC)."]}}